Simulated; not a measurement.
{"formula": "SrCu2O4", "space_group": "I4_1/a", "property": "point defect", "of": {"defect": "Er on Sr's site"}, "method": {"name": "HSE06 supercell at one k-point, with the atoms held where r²SCAN left them after a search in PBEsol, and corrected for its size, with the 4f electrons of Er held in the core, as many as Er³⁺ has", "program": "VASP 6.6.1, with our DFT code for the band gap and the permittivities, and pydefect 0.10.1 for the correction", "known_error": "This sort of defect wasn't checked systematically, but donors' levels deeper than 0.1 eV were 0.3 eV from measured ones on average, and anion vacancies' 0.5 eV; any level at which the 4f shell of Er gains or loses an electron is missing, and so is any charge that needs one."}, "notes": ["Charges from +1 to −1 were calculated, in a supercell of 70 atoms whose images lie 9.5 Å apart. There, at one mean-value k-point, away from Γ, VASP relaxed ten defect structures with PBEsol, and then, with r²SCAN, the best at each charge that the defect held. A relaxation stops, often at its first step in the second functional, once it is predicted to gain under 4 meV more in the first or 8 meV in the second, and that gain is counted. One that runs out of steps may have up to 50 meV left. The size correction (after Kumagai and Oba) uses a static permittivity of 9.6 to 14.7 by axis.", "Only the nearest neighbours are listed, so longer bonds may be left out.", "The remaining notes are on the crystal's structure and ground state.", "In our tests on oxides and fluorides of Cu or Ag that is beyond divalent, the gap in r²SCAN was typically 45 to 65% narrower than HSE06's, which may itself be too wide."], "caution": "Some of these results are doubtful; see the notes after them.", "values": {"host_band_gap_eV": 2.31, "stable_charges": [1, 0], "further_charges_may_be_stable": true, "transition_levels": [{"charges": "+1/0", "above_valence_band_eV": 1.65, "below_conduction_band_eV": 0.66}]}, "structure": {"origin_choice": 2, "cell": {"a": 5.954, "c": 9.464}, "sites": [["Sr", "4a", 0, 0.25, 0.125], ["Cu", "8d", 0, 0, 0.5], ["O", "16f", 0.1426, 0.0103, 0.3283]], "relaxed_in": "r²SCAN", "starting_structure": "a calculated one, made by putting other elements into a structure from the Materials Project or the Crystallography Open Database and relaxing it with the learned potential PET-OMat"}, "ground_state": {"method": "r²SCAN", "program": "our DFT code", "energy_above_hull_meV_per_atom": 0, "magnetic_order": "none"}, "notes_on_the_results": {"notes": ["VASP then ran HSE06 on two of the defect's structures and on the perfect cell, with the atoms held. Those are the states that were stable in r²SCAN or might become so, and the hybrid hasn't tested any other charge. The valence-band top is the perfect cell's highest level, moved by r²SCAN's step from its k-point to the true top, and the gap of 2.3 eV is HSE06's by our DFT code.", "As the Fermi level rises through the gap, the defect's charge goes from +1 to 0. (+1/0) lies 1.65 eV above the valence-band top and 0.66 eV below the conduction-band bottom. No negative state was found to be stable in the gap (but no starting structure put a second electron into the first one's distortion).", "Counting from the valence-band top, the study from r²SCAN's energies, in the same gap, has (+1/0) at 2.00 eV. That study's energy at a charge of 0 isn't plain r²SCAN's, whose self-interaction tends to spread a carrier. The trapped electron's energy is taken from its orbital, as calculated in the same structure without that carrier. Not all of that study's levels are settled.", "At a charge of +1, it has 8 O at 2.38 Å, where Sr had 8 O at 2.54 to 2.60 Å. At a charge of 0, with one unpaired electron and 57% of the atoms' spin on one Cu, it has 8 O at 2.30 to 2.41 Å, where Sr had 8 O at 2.54 to 2.60 Å.", "At a charge of 0, HSE06 leaves a force of 1.0 eV/Å, net of any in the perfect cell, on an atom, so that state might gain up to some tenths of an eV by relaxing. With self-interaction taken out, the study in r²SCAN traps an electron 0.32 eV from the conduction-band bottom, at a charge of 0. Methods can differ by half an eV or more on such a carrier, even on one structure.", "The 4f electrons of Er are held in the core, so any band edge, level or trapping that they would bring is left out. At a charge of −1 the extra electrons spread widely from each of the search's usual starting structures that settled in PBEsol, whose conduction band lies too low. So four distorted starting structures were relaxed again at a k-point where that band lies 0.07 eV higher. None gave a settled structure with those electrons localised in the gap. A DX centre isn't ruled out."]}, "run_times": {"this_property": ["Our DFT code, r²SCAN single point (14 atoms, 4×4×4 k-mesh): 5 s on 4 vCPUs (Intel Xeon 6975P-C).", "Our DFT code, HSE06 single point with band energies (14 atoms, 5×5×5 k-mesh, bands at 1 k-point): 53 s on 16 vCPUs (Intel Xeon).", "Our DFT code, r²SCAN single point with band energies (14 atoms, 5×5×5 k-mesh, bands at 4 k-points): 5 s on 4 vCPUs (AMD EPYC).", "Our DFT code, r²SCAN DFPT Γ-point phonons, permittivity and Born charges with their ground state (14 atoms, 128 k-points, further k-points of its own for the field's response): 48 s on 16 vCPUs (Intel Xeon).", "pydefect, finite-size charge corrections, 17 runs: 1 to 3 s each on 4 vCPUs (AMD EPYC), summing to 34 s.", "Its runs, timed or not, include those on the perfect crystal, and the semilocal search for the defect's structures."]}}